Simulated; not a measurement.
{"formula": "FeCl2", "space_group": "C2/m", "property": "relaxed structure and formation energy", "method": {"name": "r²SCAN+U+rVV10 (U = 2.5 eV on Fe)", "program": "dft", "known_error": "On oxides and halides with a U in our tests, it missed measured formation enthalpies by 0.03 eV per atom and volumes by 2% on average. Its competing phases and elements may have used one too. Put on one zero, their energies agreed within 0.13 meV per atom in nine of ten, but about one magnetic run in fifty ended in another state."}, "notes": ["A learned potential took the relaxation's first steps, and DFT finished it. No distortion of lower symmetry was looked for, except any that an order of spins or orbitals brings, so the crystal may be unstable against one.", "The hull is built from a list of measured and predicted phases of these elements, in the same method. Most of those were relaxed by a learned potential and then loosely by DFT, which in a few left the potential's cell as it was.", "The energies of the metals with a U, and of O₂, F₂ and Cl₂, each have a shift that is fitted to measured formation enthalpies.", "The formation energy is relative to Fe's fitted energy and Cl₂'s fitted energy.", "Its gap is called direct or indirect in the zone of the magnetic cell, which is twice as large as the crystal's primitive cell and folds its bands.", "In our tests on five chlorides and bromides, the gap in r²SCAN with a U was up to 1.5 eV too narrow.", "r²SCAN+U+rVV10 can choose the wrong magnetic order, or give one to a crystal that really has none.", "With a U, an order of the d orbitals can distort a crystal far more than it really does."], "caution": "Some of these results are doubtful; see the notes after them.", "structure": {"cell": {"a": 6.283, "b": 3.543, "c": 6.211, "beta": 110.33}, "sites": [["Fe", "2a", 0, 0, 0], ["Cl", "4i", 0.2529, 0, 0.7629]], "relaxed_in": "r²SCAN+U+rVV10 (U = 2.5 eV on Fe)", "before_relaxation": {"source": "a calculated one from the Materials Project", "space_group": "R-3m", "cell": {"a": 3.526, "c": 18.275}, "sites": [["Fe", "3a", 0, 0, 0], ["Cl", "6c", 0, 0, 0.2579]]}}, "values": {"formation_energy_eV_per_atom": -1.218, "energy_above_hull_meV_per_atom": 0, "band_gap_eV": 2.59, "gap_is_direct": false, "least_direct_gap_eV": 2.64, "density_g_per_cm3": 3.25, "volume_Å3_per_atom": 21.61, "magnetic_order": "antiferromagnetic", "kind_of_order_is_decided_in_this_method": true, "net_moment_μB_per_formula_unit": 0.0, "dimensions_of_bonding": 2, "is_polar": false, "nearest_neighbours_Å": {"Fe–Cl": 2.48}, "neighbours": {"Fe": "6 Cl (4 at 2.48 and 2 at 2.51 Å) [FeCl₆ octahedron]", "Cl": "3 Fe (2 at 2.48 and 1 at 2.51 Å)"}, "shortest_distances_of_other_pairs_Å": {"Fe–Fe": 3.54}, "lowest_mixture_of_other_formulas": [{"formula": "Fe3Cl8", "space_group": "C2/m", "share_of_atoms": 0.917, "formation_energy_eV_per_atom": -1.045, "structure_is_from": "OQMD"}, {"formula": "Fe", "share_of_atoms": 0.083}], "energy_above_that_mixture_meV_per_atom": -260}, "measured": ["The measured enthalpy of formation is −1.179 eV per atom, at 298 K, from an assessment of thermochemical data, for the crystal whose published structure has space group R-3m (assessed by Parker and Khodakovskii, Journal of Physical and Chemical Reference Data, 1995).", "The measured magnetic order is antiferromagnetic, with ferromagnetic layers stacked antiparallel along c, at low temperature, for the crystal whose published structure has space group R-3m (quoted by Pleimling and Selke, arXiv:cond-mat/9704065, 1997).", "The measured ordered moment of its Fe atoms is 4.5 μB, for the crystal whose published structure has space group R-3m (quoted by McGuire, arXiv:1704.08225, 2017).", "The measured Néel temperature is 24 K, for the crystal whose published structure has space group R-3m (quoted by McGuire, arXiv:1704.08225, 2017).", "The measured melting point is 950 K, for the crystal whose published structure has space group R-3m (quoted by Wikipedia).", "The measured heat capacity is 25.53 J/(K·mol of atoms), at 298 K, for the crystal whose published structure has space group R-3m (assessed by Parker and Khodakovskii, Journal of Physical and Chemical Reference Data, 1995).", "The measured standard entropy is 39.35 J/(K·mol of atoms), at 298 K, for the crystal whose published structure has space group R-3m (assessed by Parker and Khodakovskii, Journal of Physical and Chemical Reference Data, 1995).", "A measured enthalpy of formation is usually for about 298 K, and from the elements in their standard states. It includes zero-point motion and the heat that the compound and its elements take up from 0 K, which a calculated formation energy leaves out.", "A real order can be non-collinear, or repeat over a longer distance than any of the few arrangements that are calculated.", "An ordered moment that is measured by neutrons includes the orbital part, and in an antiferromagnet is lowered by zero-point fluctuations of the spins, while a calculated one is the spin within a sphere.", "Measured on FeCl2 (lawrencite, R-3m): density 3.16 g/cm³ (specific gravity).", "Measured on FeCl2 (R-3m): formation enthalpy -342 kJ/mol (298 K).", "Measured on FeCl2 (lawrencite, R-3m): formation enthalpy -341.8 kJ/mol (298 K).", "Measured on FeCl2 (R-3m): saturation moment per atom 1.467 μB (single crystal, in a saturating field, 4.2 K, saturation magnetisation above the metamagnetic transition).", "Measured on FeCl2 (R-3m): volume 21.91 Å³/atom (diffraction)."], "notes_on_the_results": {"notes": ["The crystal's relaxation began in space group R-3m with 3 atoms in the primitive cell, and didn't keep that symmetry.", "Through its 6 Cl, Fe shares edges with 6 Fe.", "The strongest bonds, judged by their lengths, form layers, and the shortest contact between those is Cl–Cl at 3.68 Å.", "Learned potentials relaxed some other structures of this formula and put them higher, and DFT didn't calculate them, so one may still be lower.", "The lowest calculated mixture of competing phases rests on the fitted energy of Fe, with which that metal's compounds are usually off by 0.1 eV for each of its atoms, and seldom by over 0.3. Alloys and other metal-rich compounds of Fe are left out in r²SCAN+U+rVV10, and one of them might lower the mixture.", "Occupations of the d shells' natural orbitals, out of 1 for each spin, with U = 2.5 eV on Fe: Fe, majority 1.00 × 5 and minority 0.99, 0.13, 0.10, 0.03 × 2.", "The electrons with a U may settle in several states, and this is the lowest that a search found in this cell. The orbitals with a U have less symmetry than the starting structure, and the atoms were free to follow."]}, "run_times": {"relaxation_and_ground_state": ["r²SCAN+U+rVV10 single point (3 atoms, 196 k-points, spin-polarised): 10 s on 4 vCPUs (AMD EPYC).", "r²SCAN+U+rVV10 search for the lowest filling of the orbitals, 3 runs (spin-polarised, light settings): from 11 s (6 atoms, 16 k-points) to 45 s (3 atoms, 49 k-points) on 4 vCPUs (AMD EPYC), summing to 93 s.", "r²SCAN+U+rVV10 single point, 22 runs: from 7 s (3 atoms, 192 k-points, spin-polarised) to 19 s (6 atoms, 96 k-points, spin-polarised, light settings) on 4 vCPUs (AMD EPYC), summing to 3.8 min.", "r²SCAN+U+rVV10 single point (12 atoms, 48 k-points, spin-polarised, light settings): 8 s on 16 vCPUs (AMD EPYC).", "r²SCAN+U+rVV10 relaxation, 3 runs (3 atoms, spin-polarised): from 10 s (160 k-points, 2 steps) to 22 s (192 k-points, 7 steps) on 4 vCPUs (AMD EPYC), summing to 52 s.", "r²SCAN+U+rVV10 relaxation, 3 runs (spin-polarised): from 8 s (3 atoms, 576 k-points, 2 steps) to 16 s (6 atoms, 324 k-points, 5 steps) on 16 vCPUs (AMD EPYC), summing to 35 s.", "r²SCAN+U+rVV10 single point with band energies, 2 runs (6 atoms, 324 k-points, spin-polarised): 9 s (bands at 28 k-points) and 12 s (bands at 142 k-points) on 16 vCPUs (AMD EPYC).", "Together these used 43 vCPU-minutes."]}}